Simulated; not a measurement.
{"formula": "La3SbO3", "space_group": "C2/m", "property": "point defect", "of": {"defect": "Cl on O's site", "site": ["O", "4i", 0.064, 0, 0.2024]}, "method": {"name": "r²SCAN supercell at one k-point, searched from several starting structures in PBEsol, corrected for its size, and set against HSE06's band edges", "program": "VASP 6.6.1, with our DFT code for the band edges and the permittivity, and pydefect 0.10.1 for the correction"}, "notes": ["Cl₂ and O₂ are taken as no richer than at 1000 K and 1 bar, and all else is at 0 K."], "structure": {"cell": {"a": 13.893, "b": 4.123, "c": 12.379, "beta": 118.66}, "sites": [["La", "4i", 0.1192, 0, 0.4442], ["La", "4i", 0.1279, 0, 0.8989], ["La", "4i", 0.3462, 0, 0.7933], ["Sb", "4i", 0.377, 0, 0.317], ["O", "4i", 0.064, 0, 0.2024], ["O", "4i", 0.3104, 0, 0.589], ["O", "4i", 0.3392, 0, 0.9883]], "relaxed_in": "r²SCAN", "starting_structure": "a measured one from the Crystallography Open Database"}, "values": {"host_band_gap_eV": 1.3, "stable_charges": null, "transition_levels": [{"charges": "+1/0", "above_valence_band_eV": 0.44, "below_conduction_band_eV": 0.86}, {"charges": "0/-1", "above_valence_band_eV": null, "below_conduction_band_eV": null}], "formation_energy_with_fermi_level_at_valence_band_top_eV": {"+1": 0.91, "0": 1.36, "-1": null}, "formation_energy_with_fermi_level_in_mid_gap_eV": null, "growth_for_these_energies": {"favours_the_defect": "most", "chemical_potentials_from_elements_at_0_K_eV": {"Cl": -4.19, "O": -5.74}, "in_equilibrium_with": ["solid La₂O₃ from the Materials Project", "solid La₇Sb₄O₄ (structure by analogy)", "solid LaOCl from the Materials Project"]}, "unpaired_electrons": {"+1": 0, "0": 1, "-1": 0}, "capture_of_a_carrier": {"charge_before": 1, "captures": "electron", "zero_phonon_line_eV": 0.86, "relaxation_energy_eV": 0.56, "mean_phonon_energy_meV": 20, "huang_rhys_factor": 27.8, "classical_barrier_to_nonradiative_capture_eV": 0.04, "emission_peak_if_radiative_eV": null, "emission_width_at_300_K_eV": null}}, "ground_state": {"method": "r²SCAN", "program": "our DFT code", "energy_above_hull_meV_per_atom": 0, "magnetic_order": "none"}, "notes_on_the_results": {"notes": ["Charges from +1 to −3 were calculated, in a supercell of 70 atoms whose images lie 12.4 Å apart. There, at one mean-value k-point, away from Γ, VASP relaxed 26 defect structures with PBEsol, and then, with r²SCAN, the best at each charge that the defect held. A relaxation stops, often at its first step in the second functional, once it is predicted to gain under 4 meV more in the first or 8 meV in the second, and that gain is counted. One that runs out of steps may have up to 50 meV left. The size correction (after Kumagai and Oba) uses a static permittivity of 23 to 31 by axis. Of three sites it is on the one that is lowest at a charge of +1, by 0.02 and 0.73 eV in PBEsol. Its other charges were started only there, and on another site its levels may differ.", "Aligned by the mean electrostatic potential, HSE06's valence-band top lies 0.09 eV below r²SCAN's, and its conduction-band bottom 0.21 eV above r²SCAN's, whose gap is 0.99 eV with the supercell's settings. These values leave out spin–orbit coupling, which narrows the ground state's gap by 0.03 eV. Unless it is said below, a deep level stays put while those edges move, so its depth changes by that edge's shift.", "At a charge of +1, it has 4 La at 2.80 to 3.02 Å and 5 O at 3.17 to 3.36 Å, where O had 4 La at 2.34 to 2.71 Å (of which 1 La is now 4.21 Å away), and lies 1.3 Å off the site. At a charge of 0, with one unpaired electron and 77% of the atoms' spin on four La, it has 4 La at 2.79 to 2.95 Å and 5 O at 2.96 to 3.26 Å, where O had 4 La at 2.34 to 2.71 Å (of which 1 La is now 4.59 Å away), and lies 1.7 Å off the site. At a charge of −2, with three unpaired electrons and 59% of the atoms' spin on eight La, it has 4 La at 2.79 to 2.96 Å and 5 O at 2.93 to 3.25 Å, where O had 4 La at 2.34 to 2.71 Å (of which 1 La is now 4.61 Å away), and lies 1.8 Å off the site. At a charge of −3, with two unpaired electrons and 64% of the atoms' spin on four La, it has 4 La at 2.76 to 2.97 Å and 5 O at 2.89 to 3.26 Å, where O had 4 La at 2.34 to 2.71 Å (of which 1 La is now 4.64 Å away), and lies 1.9 Å off the site.", "At a charge of +1 the defect can capture an electron from the conduction-band bottom, which frees 0.86 eV. The atoms then move, by 5.2 amu^½ Å in mass-weighted distance, and give 0.56 eV to phonons, so the emission peaks at 0.30 eV. Of that relaxation, 0.14 eV is the correction for the cell's size, mostly for the ions' polarisation beyond it. The motion and its forces are only those within the cell. By the forces that set off that motion, the phonons' mean energy is 20 meV, and so the Huang–Rhys factor is 28. That makes the band 0.25 eV wide at half its height in the cold, and 0.41 eV at 300 K. The two states' parabolas cross 0.04 eV up, which is the classical barrier to capture without light. Any error in HSE06's gap passes into these energies. Stiff modes rule the phonons' mean energy, so the Huang–Rhys factor is a lower bound. By these energies so much of what the capture frees goes to phonons that it would hardly give light, so its peak and width are only for information. The electron is taken from its band's edge, though by this method it first traps itself in this crystal, by perhaps 0.42 eV, which would lower the zero-phonon line by as much. In our tests in GaN, this method's emission peaks were 0.15 to 0.9 eV too low.", "The spin isn't settled, since with no unpaired electrons the charge of −3 lies only about 0.01 eV higher than with two. Much of the conduction-band bottom lies on La, whose 4f levels r²SCAN misplaces, so the defect's levels are less sure than usual.", "At a charge of −3 the last electron lies on the host, is repelled by the defect, and is bound by less than the conduction-band bottom moves from r²SCAN to HSE06, so that charge isn't counted. At a charge of −2, but for the move of the conduction-band bottom to HSE06's, electrons are bound hardly more deeply than in the perfect crystal, if at all, and may lie on the host. So that charge isn't counted. The closed shell at a charge of −1 came out unstable beside a stable open one, from whose structure it wasn't started. So a lower form or spin of it may have been missed, and its energy and levels aren't settled. That charge may be the lowest in mid-gap, so the energy there isn't settled. Whether a charge more negative than −1 is stable isn't known, since that turns on an energy that this method can't give.", "These numbers aren't settled, and are only for information. The charges that came out stable are +1, 0, −2 and −3. With the Fermi level at the valence-band top, the formation energy came out at 2.27 eV at a charge of −1, 2.86 eV at −2 and 4.10 eV at −3. Counted from the valence-band top, the runs put the level (0/−2) at 0.75 eV and the level (−2/−3) at 1.24 eV. In mid-gap the formation energy came out at 1.36 eV.", "Its structure at a charge of −1 isn't described here, and may differ by bonds that are broken or made. Each charge's spin was chosen at a k-point that splits degenerate levels, and in PBEsol unless another came close there, so a higher one may be the true one. Only the nearest neighbours are listed, so longer bonds may be left out.", "The remaining notes are on the crystal's structure and ground state.", "At its size, the gap in r²SCAN is typically 20 to 40% too narrow, by our tests, and can be under half the real one."], "on_the_method": {"known_error": "Twenty donors' levels were 0.15 eV from measured ones on average, but the seven deeper than 0.1 eV were 0.4 off and the worst 1.4; formation energies were 0.5 eV off for Schottky and Frenkel pairs, nearly all in halides, and a like calculation of neutral oxygen vacancies was 0.8 eV off."}}, "run_times": {"this_property": ["Our DFT code, HSE06 single point with band energies (14 atoms, 54 k-points, bands at 4 k-points): 6.5 min on 16 vCPUs (AMD EPYC).", "Our DFT code, r²SCAN single point with band energies (14 atoms, 100 k-points, bands at 4 k-points): 23 s on 4 vCPUs (AMD EPYC).", "Our DFT code, r²SCAN DFPT Γ-point phonons, permittivity and Born charges with their ground state (14 atoms, 80 k-points, 405-point k-mesh for the density and further k-points of its own for the field's response): 3.0 min on 16 vCPUs (AMD EPYC).", "pydefect, finite-size charge corrections, 30 runs: 2 to 3 s each on 4 vCPUs, summing to 69 s.", "Its runs, timed or not, include those on the perfect crystal, and any on an element, but not those behind its hull of competing phases."]}}